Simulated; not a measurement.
{"film": "amorphous In–Zn oxide (In:Zn = 1:5)", "defect": "an added water molecule", "series": "Water molecules in amorphous In–Zn oxide (In:Zn = 1:5), from site to site", "method": "Plane-wave PAW DFT in our DFT code, at the one k-point (¼, ¼, ¼) and at the film's own fixed lattice. r²SCAN found the structures, with the middle of a smooth cutoff at 330 eV in the searches and then at 540 eV. HSE06, DD-PBE0 and HISS are single points at those structures, at 510 eV. DD-PBE0 has 1/ε∞ = 0.253 of exact exchange, by the film's calculated ε∞, and HISS is a double range-separated hybrid. An even number of electrons was relaxed without spin, and then tested for a lower magnetic state in r²SCAN, but not in the hybrids. \"HSE06, relaxed\" is no single point, but has each structure converged again in HSE06. At each charge DFT relaxed starting structures about the site. Where a first round of those gave a form of the wanted sort, with an even number of electrons, a learned potential proposed more. The lowest form of that sort was taken, which needn't be the lowest in the cell. Where hops were searched, it then settled, step by step, into any lower minimum that it reaches with its charge kept, either over less than 0.2 eV or, if that minimum is no hop away, by a way no higher than its lowest hop. The film wasn't annealed about it. Only the neutral molecule was searched, whole or split into two hydroxyls. For those, each H in turn was also tried on every O within 6 Å of the chosen one, so they needn't be neighbours. The first starts lay within about 3.5 Å of the chosen O, and were followed wherever they relaxed to. No dispersion correction was added, which would lower a molecule's energy in the film. Its turning and rattling are treated as harmonic vibrations, which is crude in a wide void. A formation energy counts from the free molecule at rest. The edges are from a 2×2×2 mesh through Γ. Electrons that spread over more than a quarter of the atoms are the band's, and give no value. Atoms' charges and spins, lengths and harmonic wavenumbers are r²SCAN's, the last with all but the defect's own atoms held. A free energy adds the ideal gases, those atoms' modes and an O₂'s spin states, less the chosen O's three modes for each O of the film that those atoms include or replace, and no other change in the film's vibrations or edges. To see whether the glass itself had relaxed, each of r²SCAN's forms was undone and relaxed, which can miss a gain. A form one hop away wasn't, and may include one. It's the end of a hop that was recorded, and others may end lower. In, Ga and Zn count as bonded to O, F or N within 2.65, 2.35 and 2.5 Å, and to Cl within 0.35 more. Two anions are bonded within 2.1 Å, or 2.3 with Cl. A metal's count of O leaves out an added O₂. Its bond to O is broken or made if it passes that length by 0.15 Å on both sides. Coordinates are in Å from the middle of the defect's anions, or from the O that has most of a lone hole, as are a form's distances to the chosen site and to other forms. The film's change leaves out any atom that is added or taken out, with its bonds.", "film's_making": "The film is modelled by 6 cubic, periodic and stoichiometric cells of 150 atoms, with no surface and no hydrogen of their own. A learned potential cooled each from a melt, at 30 K/ps from 1,900 to 700 K, at no pressure. Most compositions were cooled more slowly, but those like this one then tend to crystallise. 2 more of this film's cells were dropped for beginning to crystallise. r²SCAN relaxed the cells to zero pressure, though a cube keeps a shear stress of about 1 GPa, and aged them: it put a vacancy (neutral, and +2) or a proton at each O, or a hydride beside each metal atom, relaxed, undid that and relaxed again, and kept any form that was over 0.04 eV lower with no O–O or metal–metal bond. A wider search can still find lower ones. A sputtered or ALD film isn't made so, and its structure may differ.", "known_errors": "At 30 sites of ten such defects in three compositions, r²SCAN's search was repeated with up to twice the starts and other random shakes. Of their 55 forms, 51 kept their energy within 0.05 eV. The other four differed by 0.3 to 0.5 eV (20 to 35% of r²SCAN's mean gap), two each way, so a search can miss a lower form. In cells four times as large, relaxed again in r²SCAN at the lower cutoff and with no new search, 55 formation energies moved by 0.13 eV, and 39 levels by 0.12 (root mean squares; both about 9% of that gap). Those of charged added O, of two holes and of two trapped electrons moved by up to 0.5. At the same structures, 16 r²SCAN levels differed in VASP by 0.04 eV, and 47 formation energies by 0.08 (root mean squares; 3 and 6% of that gap).", "lab_check": "No energy or level of this defect in an amorphous film was compared with a measurement, so those and their trends with composition are unchecked. In crystals, the enthalpies of making Zn(OH)₂, GaOOH and In(OH)₃ from their metals' oxides and water vapour were compared with measured ones, at 298 K and with r²SCAN's harmonic modes. HSE06's were 20% off (0.14 eV for each H₂O; a root mean square), within our bar of 0.2 eV, DD-PBE0's 19%, HISS's 18% and r²SCAN's 6%. HSE06's changes between metals were off by 97% of the measured changes (0.2 eV), which misses our bar of 50%, mostly as it binds GaOOH's water too weakly. The other hybrids' were about as far off, and r²SCAN's by 25%.", "cell": {"atoms": "In12 Zn60 O78", "side_Å": 12.22, "film's_density_g/cm³": 5.92}, "site": "cell 6, site 131, an O that was chosen beside its cell's widest void", "cell's_gap_eV": {"r²SCAN": 0.99, "HSE06": 2.12, "DD-PBE0": 2.84, "HISS": 3.03, "HSE06, relaxed": 2.14}, "charges": [{"charge": "0", "starting_structures": "151", "it_is": "two hydroxyls", "its_anions": [{"atom": "O", "its_metals_(and_how_many_O_each_has)": "Zn at 2.03 Å (4 O), Zn at 2.07 Å (4 O), In at 2.19 Å (6 O)", "Bader_charge_e": -1.29}, {"atom": "O", "its_metals_(and_how_many_O_each_has)": "Zn at 1.96 Å (4 O), Zn at 1.96 Å (4 O)", "Bader_charge_e": -1.31}], "hydrogen": [{"nearest_O_Å": 1.001, "next_O_Å": 1.57, "between_those_O_Å": 2.55, "nearest_O's_metals": "Zn at 1.96 Å (4 O), Zn at 1.96 Å (4 O)", "other_H_Å": 2.198, "Bader_charge_e": 0.62}, {"nearest_O_Å": 0.996, "next_O_Å": 1.74, "between_those_O_Å": 2.69, "nearest_O's_metals": "Zn at 2.03 Å (4 O), Zn at 2.07 Å (4 O), In at 2.19 Å (6 O)", "other_H_Å": 2.198, "Bader_charge_e": 0.61}], "from_the_chosen_site_Å": 2.98, "film's_change": {"furthest_move": "Zn by 0.74 Å", "move_over_0.5_Å": "1 Zn and 2 O", "bonds_broken": "2 Zn–O", "bonds_made": "1 In–O and 3 Zn–O"}, "atoms_within_3.5_Å_xyz": "H 0.15 0.27 -0.34; O 0.70 0.08 -1.14; O -0.70 -0.08 1.14; H -0.99 0.83 1.46; Zn 0.68 -1.93 -0.65; Zn -2.16 -1.13 0.39; O -1.25 -1.89 -1.17; Zn -0.63 -0.53 -2.55; O 1.23 -2.08 1.18; Zn 2.53 -0.35 1.16; Zn 0.08 -1.20 2.55; O 2.21 1.60 0.90; In 1.77 1.98 -1.32; O -0.19 2.78 -1.10; O -1.21 2.37 1.64; Zn 0.68 2.63 1.74; O -3.22 0.40 -0.31; Zn -2.55 2.17 0.30", "its_own_atoms'_wavenumbers_cm⁻¹": [3142, 2922, 1194, 1176, 1002, 918, 482, 471, 433, 353, 317, 220], "formation_energy_eV": {"r²SCAN": -1.38, "HSE06": -1.06, "DD-PBE0": -1.09, "HISS": -1.3, "HSE06, relaxed": -1.06}, "to_add_for_a_free_energy_eV": {"against": "0.01 bar of H₂O", "100 °C": 0.86}}], "note_on_the_runs": "A run of rough relaxations has up to four, with the time of all and the steps of the longest.", "run_times": ["rough r²SCAN relaxations of a search, in our DFT code, 39 runs (150 to 153 atoms): 301 to 2,439 s each on 4 vCPUs (AMD EPYC, Intel Xeon).", "relaxations with a learned potential, and not DFT (153 atoms): 5 s on one shared H100.", "r²SCAN relaxation and single point, in our DFT code, 3 runs (150 to 153 atoms): 115 to 439 s each on 8 vCPUs (AMD EPYC, Intel Xeon).", "single points in HSE06, DD-PBE0, HISS, with the search for lower states, in our DFT code (153 atoms): 36 s on one H100.", "HSE06 relaxation and single point, in our DFT code (153 atoms): 21 s on one H100.", "r²SCAN force constants by finite differences, in our DFT code, 2 runs (150 to 153 atoms): 468 to 619 s each on 8 vCPUs (AMD EPYC, Intel Xeon).", "the molecule H₂O in each method, with its modes, in our DFT code (3 atoms): 249 s on 8 vCPUs (AMD EPYC).", "rough r²SCAN relaxations of a search, in our DFT code (150 atoms): 28 s on 8 vCPUs (AMD EPYC).", "single points in HSE06, DD-PBE0, HISS, with the search for lower states, in our DFT code (150 atoms): 672 s on 16 vCPUs (Intel Xeon).", "HSE06 relaxation and single point, in our DFT code (150 atoms): 268 s on 16 vCPUs (AMD EPYC).", "single points in r²SCAN, HSE06, DD-PBE0, HISS, with the search for lower states, in our DFT code (150 atoms): 3,629 s on 16 vCPUs (AMD EPYC).", "single points in HSE06, with the search for lower states, in our DFT code (150 atoms): 1,256 s on 16 vCPUs (AMD EPYC)."]}